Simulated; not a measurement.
{"material": "amorphous Be₀.₆Nd₀.₄O₁.₂ on InP", "family": "amorphous insulators on silicon, germanium and other cubic channels", "design": {"channel": "InP", "host": "Be", "guest": "Nd", "share": 0.4, "nitrogen": 0}, "what": "band alignment of amorphous Be₀.₆Nd₀.₄O₁.₂ and InP(001), as the mean of 10 stacks", "method": "A stack is periodic, with two abrupt interfaces on InP(001), and has no native oxide, interlayer, hydrogen or fixed charge. Both of the channel's faces end in In. The insulator has just enough extra anions to take the electrons of the faces' cut bonds. The insulator was melted and quenched between the faces by the learned potential PET-MAD, with every mass set to 25 u, under restraints that keep the channel whole, its back bonds free of anions, the anions apart and the film unpolarised. Then r²SCAN relaxed it for up to about eight steps at one k-point, with the channel's inner planes held, and lined up the two sides by the potentials at their atoms. The insulator's edges are medians over 6 cells of the glass alone, which PET-MAD quenched and r²SCAN relaxed. They are from PBE0 with 1/ε∞ of exact exchange, in one snapshot of PET-MAD's zero-point and 300 K vibrations. The channel's edges are HSE06's at r²SCAN's lattice, with the valence edge raised as spin–orbit coupling raises r²SCAN's. The code is our DFT code, but for the channel's lattice and spin–orbit shift and the glass's ε∞, which are VASP's. The optical permittivity is from r²SCAN in VASP.", "check_against_measurements": {"summary": "This method failed its check, against internal photoemission from one group on 12 channels and photoemission from seven groups on silicon. Between channels, a change in the insulator's conduction edge over the channel's valence edge was 0.68 eV off (root mean square), where 0.5 was allowed and predicting no change gives 0.70. A change of insulator was 0.69 eV off for electrons, against 0.64, and 0.87 for holes, against 0.92. Without silica, both were about twice as far off as predicting no change. Against internal photoemission, the conduction edges of insulators other than silica lay 0.5 eV too low on silicon, on average, and 0.5 eV too high on germanium. Barriers for holes were 0.7 eV too high on average, and Al₂O₃'s and HfO₂'s on silicon 0.9 to 2.3 eV too high. Nine of the alloy channels weren't compared, SiGe among them. The channel's gap, which the barrier for electrons subtracts, is unchecked, as are the density, the permittivity and the bonds.", "properties": {}}, "known_limit": "Where our DFT code holds a lanthanide's 4f shell in the core, it uses pslibrary's PAW files with an added f projector. That projector was set by agreement with VASP, so a repeat in VASP isn't wholly independent.", "caveats": ["The potential feels no long-range field, and it sets where the ions near the interface end up, and so the interface's dipole. Melting eight pairs again in r²SCAN moved their mean barriers by up to 0.7 eV, and the standard errors leave that out.", "A stack has a gap if r²SCAN gives it over 0.3 eV at its one k-point. The others are averaged in, and the mean is unsound if they are the majority.", "The learned potential treated Nd as La. DFT has Nd with its 4f shell in the core, so the edges leave out any 4f levels.", "By our own rule, a cell is partly crystallised if its cations' strongest Bragg peak is over half a perfect crystal's. Glassy ones have 0.15 to 0.4 of it, and some lie between.", "The hybrid's gaps of these glasses can miss those of real films by about 2 eV either way. Silica's is 9.9 eV against a measured 8.9 (Afanas'ev and Stesmans, 2000)."], "percent_of_stacks_with_a_gap": 100.0, "channel_gap_ev": 1.329, "values": {"electron_barrier_ev": 2.689, "hole_barrier_ev": 1.997, "insulator_gap_ev": 6.015, "density_g_cm3": 5.232, "optical_permittivity": 3.547}, "standard_errors_of_sampling": {"electron_barrier_ev": 0.148, "hole_barrier_ev": 0.102, "insulator_gap_ev": 0.15, "density_g_cm3": 0.014, "optical_permittivity": 0.01}, "standard_deviation_between_stacks_ev": 0.284, "with_the_glass_edges_from": {"r2scan": {"electron_barrier_ev": 2.05, "hole_barrier_ev": 0.845}, "hse06": {"electron_barrier_ev": 2.348, "hole_barrier_ev": 1.588}, "dielectric_dependent_pbe0_at_rest": {"electron_barrier_ev": 2.791, "hole_barrier_ev": 2.185}}, "partly_crystallised_but_counted_with_the_rest": {"stacks": "0 of 10", "cells_of_the_glass": "0 of 6"}, "definitions": "The barrier for holes is the channel's valence edge less the insulator's, and that for electrons is the insulator's conduction edge less the channel's. By our own rule, the glass's valence edge passes over one filled level for every 20 anions, which in oxides usually puts it 0.2 to 0.7 eV under the highest, and with nitrogen can put it further. Its conduction edge passes over up to as many empty levels that are spread over fewer than ten atoms.", "run_times": ["r²SCAN and HSE06 on the channel's crystal in our DFT code (8 atoms): 28 s on 16 vCPUs (AMD EPYC).", "melt, quench and vibrations of the glass with PET-MAD, 6 runs (121 atoms): 1,303 to 3,117 s each on 4 vCPUs (AMD EPYC, Intel Xeon).", "r²SCAN relaxation of the glass in our DFT code, 6 runs (121 atoms): 171 to 820 s each on 16 vCPUs (AMD EPYC, Intel Xeon).", "levels of the glass in our DFT code, once with HSE06 and twice with dielectric-dependent PBE0, 6 runs (121 atoms): 179 to 429 s each on 16 vCPUs (AMD EPYC, Intel Xeon).", "melt and quench of the insulator on the channel with PET-MAD, 10 runs (265 atoms): 615 to 1,478 s each on 16 vCPUs (AMD EPYC, Intel Xeon).", "r²SCAN relaxation of the stack in our DFT code, 10 runs (265 atoms): 274 to 364 s each on 16 vCPUs (AMD EPYC, Intel Xeon)."]}